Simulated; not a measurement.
{"formula": "Li2AgNpSe4", "space_group": "P2/m", "property": "relaxed structure and formation energy", "method": {"name": "r²SCAN", "program": "dft", "known_error": "On compounds of Pa to Cm in our tests, with or without rVV10, it missed over 50 measured formation enthalpies by 0.07 to 0.08 eV per atom and 147 volumes by 2.2% on average."}, "notes": ["A learned potential took the relaxation's first steps, and DFT finished it. No distortion of lower symmetry was looked for, except any that an order of spins or orbitals brings, so the crystal may be unstable against one.", "In our tests the cohesive energies of 22 transition metals missed by 0.4 eV per atom on average, and a compound carries its elements' errors in proportion.", "In our tests the cohesive energies of Th to Cm missed by up to 1 eV per atom.", "The states at the Fermi level are averaged over about 0.1 eV.", "A label such as Li1 counts that element's sites, in the structure's order.", "The formation energy is relative to bcc Li, fcc Ag, α-Np and trigonal Se.", "A partly filled 5f shell has several states in r²SCAN, and a calculation can end in one that is up to 0.1 eV per atom above the lowest, with another gap and another ranking of the magnetic orders.", "The moments on neptunium are the spins alone, without the orbital moment, which opposes the spin and is usually as large or larger. The real moments on neptunium, and their order, may be quite different, or they may vanish.", "Neptunium has no stable isotope, so this crystal is radioactive.", "r²SCAN puts the filled 5f levels of neptunium too high and the empty ones too low, which can close a gap.", "r²SCAN can give a metal moments that are too large, or that the real one lacks, and can choose the wrong order."], "structure": {"cell": {"a": 6.596, "b": 4.075, "c": 6.882, "beta": 108.21}, "sites": [["Li", "1a", 0, 0, 0], ["Li", "1e", 0.5, 0.5, 0], ["Ag", "1f", 0, 0.5, 0.5], ["Np", "1g", 0.5, 0, 0.5], ["Se", "2m", 0.2535, 0, 0.7575], ["Se", "2n", 0.2458, 0.5, 0.2488]], "relaxed_in": "r²SCAN", "before_relaxation": {"source": "a calculated one from the Alexandria database", "space_group": "P2/m", "cell": {"a": 6.559, "b": 4.077, "c": 6.894, "beta": 108.16}, "sites": [["Li", "1a", 0, 0, 0], ["Li", "1e", 0.5, 0.5, 0], ["Ag", "1f", 0, 0.5, 0.5], ["Np", "1g", 0.5, 0, 0.5], ["Se", "2m", 0.2616, 0, 0.758], ["Se", "2n", 0.2524, 0.5, 0.2497]]}}, "values": {"formation_energy_eV_per_atom": -1.146, "cohesive_energy_eV_per_atom": 3.71, "band_gap_eV": 0.0, "states_at_fermi_level_per_eV_per_atom": 0.37, "unenhanced_sommerfeld_coefficient_mJ_per_K2_per_mol_of_atoms": 0.88, "density_g_per_cm3": 6.38, "volume_Å3_per_atom": 21.97, "magnetic_order": "antiferromagnetic", "kind_of_order_is_decided_in_this_method": true, "net_moment_μB_per_formula_unit": 0.0, "dimensions_of_bonding": 3, "is_polar": false, "nearest_neighbours_Å": {"Ag–Se": 2.71, "Li–Se": 2.71, "Np–Se": 2.75}, "neighbours": {"Li1": "6 Se (2 at 2.71 and 4 at 2.82 Å) [LiSe₆ octahedron]", "Li2": "6 Se (2 at 2.75 and 4 at 2.81 Å) [LiSe₆ octahedron, angles 87 to 93°]", "Ag": "6 Se (2 at 2.71 and 4 at 2.87 Å) [AgSe₆ octahedron]", "Np": "6 Se (2 at 2.75 and 4 at 2.85 Å) [NpSe₆ octahedron]", "Se1": "3 Li (1 at 2.71 and 2 at 2.81 Å), 1 Np at 2.75 Å and 2 Ag at 2.87 Å", "Se2": "1 Ag at 2.71 Å, 3 Li (1 at 2.75 and 2 at 2.82 Å) and 2 Np at 2.85 Å"}, "shortest_distances_of_other_pairs_Å": {"Li–Li": 3.88, "Ag–Np": 3.88, "Li–Ag": 3.95, "Li–Np": 3.95}}, "notes_on_the_results": {"notes": ["Through its 6 Se, Li1 shares edges with 6 Li, 4 Ag and 2 Np, and corners with 6 Np. Through its 6 Se, Li2 shares edges with 6 Li, 2 Ag and 4 Np, and corners with 6 Ag. Through its 6 Se, Ag shares edges with 6 Li, 2 Ag and 4 Np, and corners with 6 Li. Through its 6 Se, Np shares edges with 6 Li, 4 Ag and 2 Np, and corners with 6 Li.", "No energy above the hull was calculated in this method.", "The d and f electrons can settle in several states here, and a plain start needn't reach the lowest. So after a first relaxation and search of the magnetic orders, the DFT code searched for it, on coarse settings and with no symmetry imposed. The r²SCAN structure and order were then found again, starting from that search's orbitals. A lower state may still exist, as in a larger cell. Each search of the orbitals was also tried with a negligible U, of 10⁻⁶ eV, which can change where it ends. The crystal isn't compared with competing phases, since their orbitals weren't searched in that way. The ground state wasn't run with spin–orbit coupling, since such a run can't be started from chosen orbitals here."]}, "run_times": {"relaxation_and_ground_state": ["The learned potential PET-OMat, first guess at the structure, which DFT may not use (8 atoms): 9 s on 4 vCPUs (AMD EPYC).", "r²SCAN single point, 32 runs: from 36 s (8 atoms, 54 k-points, spin-polarised) to 16 min (32 atoms, 60 k-points, spin-polarised, light settings) on 4 vCPUs (Intel Xeon), summing to 1.9 h.", "r²SCAN single point, 14 runs (spin-polarised): from 24 s (8 atoms, 210 k-points, light settings) to 7.8 min (16 atoms, 252 k-points) on 16 vCPUs, summing to 28 min.", "r²SCAN relaxation, with its SCF unconverged (8 atoms, 240 k-points, spin-polarised, 2 steps): 1.9 min on 16 vCPUs (AMD EPYC).", "r²SCAN relaxation, 2 runs (spin-polarised): 3.4 min (16 atoms, 135 k-points, 4 steps) and 26 min (8 atoms, 240 k-points, 11 steps) on 16 vCPUs (Intel Xeon).", "r²SCAN relaxation (16 atoms, 135 k-points, spin-polarised, 4 steps): 4.6 min on 32 vCPUs (Intel Xeon).", "r²SCAN relaxation (8 atoms, 224 k-points, spin-polarised, 7 steps): 10 min on 4 vCPUs (Intel Xeon).", "r²SCAN search for the lowest filling of the orbitals, 6 runs (spin-polarised, light settings): from 22 s to 4.0 min (both of those: 8 atoms, 18 k-points) on 4 vCPUs (Intel Xeon), summing to 11 min.", "r²SCAN single point with band energies (16 atoms, 240 k-points, bands at 192 k-points, spin-polarised): 4.0 min on 16 vCPUs (Intel Xeon).", "Together these used 29 vCPU-hours."]}}